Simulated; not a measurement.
{"material": "amorphous Al₇₉Ba₂₁ oxide", "nominal_atomic_percent": {"Al": 32.99, "Ba": 8.77, "O": 58.25}, "how_its_cells_were_made": "The learned potential PET-MAD-S 1.6 cooled 6 melts of about 102 atoms (starting temperature 3500 to 3900 K) at 76 to 86 K/ps, with its pressure corrected to DFT's, to 45% of their starting temperature, and then to 300 K in a few ps. VASP, in r²SCAN+rVV10 without spin, then relaxed each glass's atoms and volume at 0 K. Springs kept the hot anions from pairing. So fast a quench leaves more disorder than a real glass has, and the composition may really crystallise or unmix.", "cell": "Number 5 of 6. One cell's values scatter about the glass's.", "atoms_in_the_cell": {"Al": 32, "Ba": 9, "O": 57}, "structure": {"method": "A learned potential's quench, last relaxed in r²SCAN+rVV10 by our DFT code.", "cubic_cell_side_angstrom": 11.219, "positions_angstrom": {"Al": [[3.35, 9.98, 3.18], [2.18, 3.58, 10.51], [5.84, 8.52, 4.0], [9.18, 7.16, 0.18], [7.61, 4.43, 6.3], [6.55, 1.5, 6.96], [0.65, 6.94, 3.59], [4.2, 0.0, 7.99], [9.79, 9.52, 7.03], [5.74, 5.36, 3.87], [10.06, 4.33, 4.38], [1.64, 8.65, 9.27], [3.56, 6.9, 4.61], [0.24, 9.93, 4.35], [8.73, 6.57, 8.23], [7.15, 5.02, 1.01], [4.97, 4.43, 10.12], [0.43, 7.63, 0.72], [6.01, 0.29, 3.83], [2.85, 0.38, 5.11], [3.8, 3.04, 7.93], [7.18, 2.03, 10.91], [11.19, 5.85, 9.62], [6.06, 10.26, 10.47], [5.57, 5.83, 7.22], [7.66, 2.98, 2.6], [4.52, 8.27, 7.5], [1.35, 2.61, 6.01], [8.44, 11.14, 9.09], [0.96, 11.05, 7.47], [6.44, 7.29, 10.05], [6.84, 10.12, 6.41]], "Ba": [[8.45, 10.43, 1.64], [10.21, 2.84, 8.63], [9.5, 1.15, 5.17], [1.85, 3.92, 2.84], [0.88, 10.96, 0.55], [4.06, 1.32, 0.42], [1.8, 5.95, 7.17], [8.68, 7.47, 4.63], [3.79, 7.34, 0.97]], "O": [[7.35, 5.62, 7.59], [6.03, 4.88, 5.59], [6.49, 0.48, 5.5], [7.7, 2.78, 6.81], [1.87, 6.78, 4.81], [9.88, 5.33, 8.6], [4.02, 5.52, 3.63], [10.72, 6.26, 0.01], [2.6, 3.52, 6.8], [3.09, 2.53, 9.42], [5.1, 9.91, 7.21], [6.43, 9.93, 3.17], [3.11, 10.27, 1.53], [8.57, 10.02, 5.89], [1.65, 8.48, 11.02], [5.72, 8.58, 10.98], [4.31, 6.88, 6.27], [3.0, 8.23, 8.28], [3.5, 4.68, 11.05], [2.13, 1.86, 4.64], [8.21, 7.15, 9.87], [9.34, 7.85, 7.25], [6.41, 8.59, 5.62], [8.18, 6.35, 1.29], [0.1, 10.05, 6.19], [9.92, 10.76, 8.27], [7.21, 0.13, 7.83], [6.53, 4.38, 2.63], [0.48, 1.47, 7.06], [10.57, 11.01, 3.3], [2.75, 0.05, 6.87], [1.67, 2.55, 0.63], [8.56, 1.45, 9.98], [1.42, 7.05, 2.03], [4.73, 4.59, 8.29], [5.63, 7.25, 8.46], [0.05, 3.54, 5.36], [4.86, 1.67, 7.46], [4.25, 0.1, 4.01], [7.75, 9.93, 10.09], [1.29, 10.36, 9.03], [4.62, 10.93, 9.66], [10.12, 8.57, 0.79], [6.9, 1.48, 2.96], [0.55, 7.32, 8.9], [8.91, 5.07, 5.42], [6.48, 0.49, 0.3], [9.14, 3.14, 3.47], [7.82, 3.3, 0.83], [10.91, 5.51, 3.47], [10.95, 8.34, 3.96], [5.83, 2.94, 10.32], [6.32, 6.95, 3.47], [1.99, 10.25, 4.27], [1.0, 4.45, 9.57], [6.06, 5.67, 10.89], [4.05, 8.43, 3.75]]}}, "density": {"method": "The volume that VASP's r²SCAN+rVV10 gave after the learned potential's quench.", "known_error": "It was 4% from the measured density (root mean square) in 45 oxide glasses and dense films.", "g_per_cm3": 3.54}, "thermal_conductivity": {"method": "Calculated by the harmonic theory of Allen and Feldman, in r²SCAN+rVV10 without spin, by our plane-wave PAW DFT code. That relaxed the cell's atoms again at its volume, to 0.003 eV/Å, and found its force constants by perturbation theory, at 500 eV and Γ. They were interpolated to 4×4×4 wavevectors, with the long-ranged forces of the Born charges. A mode's diffusivity sums its couplings to the others by the heat flux, and we gave that sum's delta function a Gaussian's standard deviation of 1.3 meV, which is four spacings of the lower half of the modes. The modes have Bose–Einstein statistics, and the structure is frozen at every temperature. Anharmonicity, the long free paths of sound waves, any electrons' heat and a film's interfaces are left out.", "known_error": "It usually reads low, and it failed its check on films. For about 55 bulk oxide glasses at room temperature, it gave a median 0.8 of the measured value, and 0.65 to 1.1 for eight in ten. About a quarter of those were measured as diffusivities, which we multiplied by our own heat capacities. For 19 oxide and nitride films the median was 0.8 too, but that range was 0.5 to 1.6, and it predicted the changes between one laboratory's films no better than assuming none. In–Zn and In–Ga–Zn oxides read 0.45 to 0.75, and no oxide of Hf or Zr could be checked. Other temperatures are nearly unchecked, and the cold values can be much lower still, as Si₃N₄'s was at 100 K.", "at_300_k_w_per_m_k": 0.853, "along_x_y_and_z_at_300_k_w_per_m_k": [0.939, 0.932, 0.686], "by_temperature_w_per_m_k": {"100 K": 0.398, "150 K": 0.571, "200 K": 0.697, "250 K": 0.787, "300 K": 0.853, "400 K": 0.937, "500 K": 0.986, "600 K": 1.02}}, "dielectric_response": {"method": "Perturbation theory in r²SCAN+rVV10 by our DFT code, on a shifted 2×2×2 mesh, with the ions' part from the harmonic modes at Γ. One soft mode can dominate that part in a cell.", "known_error": "These weren't themselves checked against measurements. In 356 oxide cells both constants were a median 2% above those of a method in VASP, whose static constant erred by about 25% against measured oxides. That one was 1.6 to 1.8 times too high for five of nine films with much La or Zr, and only 0.4 to 0.6 of the four highest measured constants, those of Nb₂O₅, SrTa₂O₆, LaLuO₃ and a bismuth borate.", "electronic_dielectric_constant": 2.76, "static_dielectric_constant": 9.42, "mean_born_charges_e": {"Al": 2.56, "Ba": 2.59, "O": -1.84}}, "run_times": ["r²SCAN+rVV10 relaxation, perturbation theory with a field and Allen–Feldman sums in our DFT code (98 atoms): 478 s on 16 vCPUs (AMD EPYC)."]}